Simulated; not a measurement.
{"formula": "PtSi4P4", "space_group": "P1", "property": "orbital make-up of the electronic states", "method": {"name": "r²SCAN, with Löwdin's projections of the states", "program": "our DFT code", "known_error": "In our tests on 61 crystals, our DFT code and VASP agreed within 0.05 eV on a centre and 1 point on a share nine times in ten, but another choice of orbitals often changes a share by 10 to 60% of itself, and typically moves a centre by 0.1 eV, or by 0.3 for an early metal's d and 0.7 for a metal's p."}, "notes": ["Our DFT code projects the states on free atoms' orbitals, made orthogonal by Löwdin's method, and our own script averages over energy, so counts and shares are approximate.", "A shell's centre is the mean energy of the middle 80% of its filled states, over all its element's atoms, and its marks are the means around their 10% and 90% points. Its count includes its share of the bonds, so a formally empty shell has one too.", "Energies are from the valence-band top, and states are counted down to −12 eV, or −17 for Si 3p and P 3p. A shell may have gaps between its marks, so its centre is a mean and needn't be a level. Weight in a distant band can pull a mark far out, and the centre too.", "The shares of the highest filled and the lowest empty state are means over any states that are degenerate with them. Those within 0.3 eV can differ, since a flatter band nearby can outweigh that state.", "The rest of the states lies in shells that aren't named, such as most elements' outer s, or in no orbital, as between the atoms. Most metals' empty p shells aren't projected on, so their neighbours' counts and shares take in part of that weight.", "These states are calculated without spin–orbit coupling, which would split Pt 5d, and could mix or swap the make-up of the band edges."], "caution": "The crystal's structure or ground state is in some doubt; see the notes after the results.", "values": {"filled_shells": {"Pt 5d": {"electrons_per_atom": 8.8, "centre_eV": -4.83, "lower_mark_eV": -6.9, "upper_mark_eV": -2.7}, "Si 3p": {"electrons_per_atom": 2.5, "centre_eV": null, "lower_mark_eV": null, "upper_mark_eV": -2.1}, "P 3p": {"electrons_per_atom": 3.6, "centre_eV": -5.06, "lower_mark_eV": -9.3, "upper_mark_eV": -2.3}}, "shares_within_0.3_eV_of_the_valence_band_top_percent": {"Si 3p": 31, "P 3p": 25, "Pt 5d": 17, "the rest": 27}, "shares_within_0.3_eV_of_the_conduction_band_bottom_percent": {"Si 3p": 32, "P 3p": 18, "Pt 5d": 12, "the rest": 38}, "shares_of_the_highest_filled_state_percent": {"Si 3p": 30, "P 3p": 29, "Pt 5d": 15, "the rest": 27}, "shares_of_the_lowest_empty_state_percent": {"Si 3p": 33, "P 3p": 22, "Pt 5d": 8, "the rest": 36}}, "structure": {"cell": {"a": 5.107, "b": 5.941, "c": 6.143, "alpha": 88.74, "beta": 72.29, "gamma": 66.12}, "sites": [["Pt", "1a", 0, 0, 0], ["Si", "1a", 0.2835, 0.3733, 0.386], ["Si", "1a", 0.4351, 0.6349, 0.8304], ["Si", "1a", 0.7073, 0.7799, 0.205], ["Si", "1a", 0.893, 0.0128, 0.6519], ["P", "1a", 0.2026, 0.0402, 0.3008], ["P", "1a", 0.4146, 0.2989, 0.7029], ["P", "1a", 0.6495, 0.4325, 0.0975], ["P", "1a", 0.8164, 0.687, 0.5401]], "relaxed_in": "r²SCAN", "starting_structure": "a calculated one from the Alexandria database"}, "ground_state": {"method": "r²SCAN", "program": "our DFT code", "energy_above_hull_meV_per_atom": 79, "magnetic_order": "none"}, "notes_on_the_results": {"notes": ["Part of Si 3p lies far down, among the s bands, which pull its lower mark down to −12.5 eV, and can pull its centre too, which comes out at −5.79 eV, so neither is given as a value.", "The remaining notes are on the crystal's structure and ground state.", "In r²SCAN, a gap as narrow as this crystal's is often half the real one, or less."]}, "run_times": {"this_property": ["Our DFT code, r²SCAN single point with density of states (9 atoms, 210 k-points, 1,430-point k-mesh for the density of states): 43 s on 16 vCPUs (AMD EPYC)."]}}